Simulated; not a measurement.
{"formula": "Fr2GeP2", "space_group": "Ibam", "property": "refractive index and optical absorption", "method": {"name": "r²SCAN+rVV10 by independent particles, moved to HSE06's gap, without excitons, local fields, phonons or spin–orbit coupling", "program": "dft", "known_error": "In our tests on 54 crystals with direct gaps over 1.2 eV, it missed the refractive index measured below the gap by 3% on average, while Abbe numbers were about a quarter too high, and absorption near the edge was often only half the measured."}, "notes": ["The onsets share the error of HSE06's gap. In our tests on 150 semiconductors to which it gave 1 to 4 eV, HSE06 missed the measured gap by 0.3 eV on average, and was up to about 1 eV too narrow in ionic ones.", "Coordinates of k are in the reciprocal axes of the conventional cell.", "The remaining notes are on the crystal's structure and ground state.", "Nearly all the compounds of Fr from which the hull is built are copies of like elements' compounds, so a missing competing phase is likelier than usual.", "The gap in r²SCAN+rVV10 is typically 20 to 30% too narrow, by our tests."], "values": {"refractive_index_at_long_wavelengths": 2.47, "electronic_permittivity": 6.11, "refractive_index_at_589_nm": 2.77, "refractive_index_at_589_nm_by_polarisation": {"along a": 2.66, "along b": 2.68, "along c": 2.97}, "birefringence_at_long_wavelengths": 0.266, "birefringence_at_589_nm": 0.305, "abbe_number": null, "onset_of_direct_absorption_at_1_per_μm_eV": 2.26, "onset_above_band_gap_eV": 0.51, "onset_of_direct_absorption_at_10_per_μm_eV": 2.63, "direct_absorption_at_589_nm_per_μm": 0, "efficiency_of_an_ideal_solar_cell_0.5_μm_thick_by_direct_absorption_percent": 12.8}, "structure": {"cell": {"a": 7.554, "b": 14.504, "c": 6.4}, "sites": [["Fr", "8j", 0.1659, 0.3503, 0], ["Ge", "4a", 0, 0, 0.25], ["P", "8j", 0.1566, 0.0879, 0]], "relaxed_in": "r²SCAN+rVV10", "starting_structure": "a guess, made by putting other elements into another crystal's structure, with its cell estimated from like compounds, by learned potentials and a fit to DFT's volumes"}, "ground_state": {"method": "r²SCAN+rVV10", "program": "dft", "energy_above_hull_meV_per_atom": 0, "magnetic_order": "none"}, "notes_on_the_results": {"notes": ["Every transition is moved up by 0.46 eV, which makes the least direct gap 2.19 eV, as in HSE06. The band gap in HSE06 is 1.75 eV, and without phonons nothing is absorbed between the two.", "The transition across r²SCAN+rVV10's least direct gap, at a point near k = (0.32, 0, 0.32), is weak: its Kane energy 2|p|²/m is 0.13 eV, as a mean over polarisations (0.36 along a, 0.00 along b and 0.03 along c). The first transition at that point whose mean Kane energy is 1 eV or more lies 1.51 eV higher.", "Some polarisation reaches 1 per μm at 2.20 eV, and at 2.32 eV all of them do, a spread of 0.12 eV. By axis, it is first reached at 2.20 eV along a, 2.30 eV along b and 2.32 eV along c.", "Up to 9 eV, the mean ε₂, smoothed by 0.1 eV, has peaks of 9.3 at 4.1 eV, 8.0 at 4.9 eV and 8.8 at 5.6 eV.", "The mean index rises by 0.4026 from 656 to 486 nm, for an Abbe number of 4.4, which doesn't count, since the crystal absorbs at or near those wavelengths.", "Sunlight (AM1.5G) offers 21.1 mA/cm² above the band gap of 1.75 eV, of which a film 500 nm thick on a mirror, with no reflection at its front, absorbs 9.7 by direct transitions. With only the radiative loss of a perfect absorber with that gap, a film's efficiency would be 12.8%. With so indirect a gap a real film also absorbs with a phonon's help, as silicon does, and could be far more efficient."]}, "run_times": {"this_property": ["HSE06 single point with band energies (10 atoms, 48 k-points, bands at 5 k-points): 20 s on 32 vCPUs (Intel Xeon).", "r²SCAN+rVV10 single point with independent-particle optics, 2 runs (10 atoms, 48 k-points): 54 s (1 k-point for the optics, 21 empty bands) and 7.9 min (60 empty bands, k·p interpolation between the k-points) on 4 vCPUs (Intel Xeon).", "Together these used 46 vCPU-minutes."]}}